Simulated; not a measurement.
{"reaction": "AsI3 → AsI2 + I", "what": "Loss of I from arsenic triiodide as a radical, in the gas", "about": "Each species is calculated as one uncharged molecule in vacuum, in its lowest form found, whatever its form in a real solid, liquid or vapour. Molecules are chosen to fill series, and some have never been made.", "series": ["Loss of I from MI3 as a radical, in the gas", "Loss of X from AsX3 as a radical, in the gas", "Loss of I from AsIZ2 as a radical, in the gas", "Loss of I from AsIₙ as a radical, in the gas"], "method": {"program": "The DFT code, in Gaussian basis sets, with all electrons and scalar relativity (X2C).", "structures": "Shapes, conformers and spins were searched with the learned potential OrbMol-v2. The lowest few of each spin were then relaxed in PBE0-D3(BJ), which also gave the harmonic vibrations. That used x2c-TZVPPall on C and H, and the energies' basis on other atoms.", "energies": "Single points on those structures, each with a search for lower electronic states, in x2c-TZVPPall (quadruple zeta from K on) with added diffuse functions, and with no counterpoise correction. Open shells are unrestricted, and so is a singlet where that lowers it. Each species has the spin that is lowest in ωB97M-V, which is the main method. ωB97M(2) is a double hybrid.", "CCSD(T)": "On restricted Hartree–Fock orbitals, in x2c-TZVPPall, plus MP2's change on going to x2c-QZVPPall with added diffuse functions. Hf to Hg instead have cc-pwCVTZ-PP and cc-pwCVQZ-PP, with core potentials. The valence is correlated, with any shells just under it, and the rest is frozen. It isn't extrapolated to a complete basis.", "thermal_terms": "An ideal gas at 1 bar, of rigid rotors with PBE0-D3(BJ)'s unscaled harmonic vibrations. The entropy of modes under about 100 cm⁻¹ is damped by Grimme's formula. Only one conformer counts, so entropies and free energies of floppy molecules are rough. All the methods share these terms, and the spin–orbit shift.", "charges_and_bond_orders": "Intrinsic charges and spin populations come from the DFT code's own form of intrinsic atomic orbitals, and bond orders are Wiberg–Mayer indices in similar orbitals.", "spin_orbit_coupling": "Its shift is that of self-consistent two-component PBE0, in a triple-zeta basis with spin–orbit core potentials on heavy atoms. A light degenerate radical has its first-order lowering instead, and a free F, Cl or Br atom has its hydride's shift plus that lowering (an atom's from the DFT code's built-in PBE atom)."}, "check_against_measurements": "On 36 measured main-group bond enthalpies (nearly all to H, halogens or alkyls, and none of them to Ga or In), ωB97M-V is off by a mean of 10 kJ/mol (3.1%), and passes the marks that were set beforehand. Its changes between like molecules are 18% off, and 40 of the 40 clear ones have the right sign. The other methods' mean errors are PBE0-D3(BJ) 4.7% on 39, r²SCAN-D4 5.4% on 39, ωB97M(2) 3.3%, CCSD(T) 3.3% on 38. Cases that the two ωB97M functionals were probably fitted to don't count for those.", "check_of_the_search": "Of 139 random reactions that were searched again, with 2.5 times the effort and other random starts, 0 of 263 species and 2 of 32 saddles came out over 4 kJ/mol lower. The largest fall in a barrier was 41 kJ/mol (13%). The reaction enthalpies moved by a mean of 0.1 kJ/mol (0.04%). That leaves out 1 whose repeat hadn't ended.", "products_less_reactants": {"enthalpy_at_298_K_kJ_per_mol": {"ωB97M-V": 164.4, "PBE0-D3(BJ)": 183.2, "r²SCAN-D4": 177.6, "ωB97M(2)": 180.7, "CCSD(T)": 176.2}, "agreement": "The 5 values agree on its sign. They span 19 kJ/mol, or 11% of ωB97M-V's.", "its_parts_kJ_per_mol": {"ωB97M-V electronic energy": 196.1, "spin–orbit shift": -30.2, "PBE0-D3(BJ) zero-point energy": -2.1, "heating to 298 K": 0.6}, "PBE0-D3(BJ)_entropy_at_298_K_J_per_mol_K": 138, "ωB97M-V_Gibbs_energy_at_1_bar_kJ_per_mol": {"298 K": 123, "500 K": 94, "700 K": 65}, "D3(BJ)_dispersion's_part_of_PBE0's_value_kJ_per_mol": 11.2}, "the_broken_bond_in_PBE0-D3(BJ)": {"ligand": "I", "distances_Å": {"As–I": 2.553}, "bond_order": 0.99, "relaxed_force_constant_N_per_m": 147, "ligand's_intrinsic_charge_e": -0.1, "ligand's_Bader_charge_e": -0.2, "electronic_energy_to_part_the_unrelaxed_fragments_kJ_per_mol": 216, "their_relaxation_afterwards_kJ_per_mol": {"the rest": -1, "the ligand": 0}}, "ceilings_on_the_rate": {"method": "A rough ceiling, as no path was searched: the equilibrium constant, times the rate at which the two products would rejoin if every collision of hard spheres 5 Å across did so, and at most kT/h. A barrier to rejoining, a change of spin or the need to line up makes the real rate lower, perhaps by powers of ten. It's the forward rate alone, in the high-pressure limit, so a small molecule at a reactor's pressure can be far slower, and a surface far faster. The rates aren't checked against measurements, and an error of 10 kJ/mol changes one 8-fold at 300 °C. The methods share their entropies, whose error can be tenfold too, and isn't in the spread.", "200 °C": {"log10_of_the_rate_per_s": {"ωB97M-V": -1.2, "PBE0-D3(BJ)": -3.3, "r²SCAN-D4": -2.7, "ωB97M(2)": -3.0, "CCSD(T)": -2.5}, "spread_across_methods_in_powers_of_ten": 2.1, "in_ωB97M-V": {"set_by": "the products' parting", "ΔH_kJ_per_mol": 164, "log10_of_the_prefactor_of_exp(−ΔH/RT)_per_s": 16.9}}, "300 °C": {"log10_of_the_rate_per_s": {"ωB97M-V": 2.0, "PBE0-D3(BJ)": 0.3, "r²SCAN-D4": 0.8, "ωB97M(2)": 0.5, "CCSD(T)": 0.9}, "spread_across_methods_in_powers_of_ten": 1.7, "in_ωB97M-V": {"set_by": "the products' parting", "ΔH_kJ_per_mol": 163, "log10_of_the_prefactor_of_exp(−ΔH/RT)_per_s": 16.9}}, "400 °C": {"log10_of_the_rate_per_s": {"ωB97M-V": 4.2, "PBE0-D3(BJ)": 2.7, "r²SCAN-D4": 3.2, "ωB97M(2)": 2.9, "CCSD(T)": 3.3}, "spread_across_methods_in_powers_of_ten": 1.5, "in_ωB97M-V": {"set_by": "the products' parting", "ΔH_kJ_per_mol": 163, "log10_of_the_prefactor_of_exp(−ΔH/RT)_per_s": 16.9}}}, "species": [{"species": "AsI3", "name": "arsenic triiodide", "formula": "AsI3", "spin": "singlet", "starts_relaxed": {"by the learned potential": 16, "by DFT, until clearly higher": 3}, "in_PBE0-D3(BJ)": {"bonds_to_the_centre": [{"ligand": "I", "count": 3, "distances_Å": {"As–I": 2.552}, "bond_order": 0.99, "relaxed_force_constant_N_per_m": 147, "ligand's_intrinsic_charge_e": -0.1}], "angles_degrees": {"I–As–I": [101, 102]}, "centre's_charge_e": {"intrinsic": 0.32, "Bader": 0.61}, "dipole_moment_D": 0.71, "highest_filled_level_eV": -7.53, "orbital_gap_eV": 4.5, "zero_point_energy_kJ_per_mol": 5.5, "entropy_at_298_K_J_per_mol_K": 380, "strongest_harmonic_infrared_bands_[cm⁻¹,km/mol]": [[236, 77]], "atoms_Å": "As 0.000 0.000 0.000; I 2.029 -1.371 -0.718; I 1.026 2.323 0.260; I -0.261 -0.712 2.437"}}, {"species": "AsI2", "name": "arsenic diiodide", "formula": "AsI2", "spin": "doublet", "⟨S²⟩_in_ωB97M-V": 0.755, "starts_relaxed": {"by the learned potential": 8, "by DFT, until clearly higher": 3}, "in_PBE0-D3(BJ)": {"bonds_to_the_centre": [{"ligand": "I", "count": 2, "distances_Å": {"As–I": 2.52}, "bond_order": 1.12, "relaxed_force_constant_N_per_m": 166, "ligand's_intrinsic_charge_e": -0.07}], "angles_degrees": {"I–As–I": [103]}, "centre's_charge_e": {"intrinsic": 0.15, "Bader": 0.42}, "centre's_intrinsic_spin_population": 0.85, "dipole_moment_D": 0.77, "highest_filled_level_eV": -6.39, "orbital_gap_eV": 2.87, "zero_point_energy_kJ_per_mol": 3.4, "entropy_at_298_K_J_per_mol_K": 337, "strongest_harmonic_infrared_bands_[cm⁻¹,km/mol]": [[247, 47]], "atoms_Å": "As 0.000 0.000 0.000; I 1.350 -1.962 0.824; I -2.322 -0.516 0.832"}}, {"species": "I", "name": "iodine atom", "formula": "I", "smiles": "[I]", "spin": "doublet", "⟨S²⟩_in_ωB97M-V": 0.753}], "run_times": ["search over shapes, conformers and spins, with the learned potential OrbMol-v2, 2 runs (3 to 4 atoms): 11 to 13 s each on 4 vCPUs (AMD EPYC).", "PBE0-D3(BJ) relaxations and vibrations, in the DFT code, 3 runs (1 to 4 atoms): 6 to 698 s each on 4 vCPUs (AMD EPYC).", "single points in four functionals, with PBE0's charges and bond orders, in the DFT code, 3 runs (1 to 4 atoms): 7 to 138 s each on 4 vCPUs (AMD EPYC).", "PBE0 single points without and with spin–orbit coupling, in the DFT code, 3 runs (1 to 4 atoms): 4 to 24 s each on 4 vCPUs (AMD EPYC).", "CCSD(T) in a triple-zeta basis, and MP2 in a quadruple-zeta one, in the DFT code (4 atoms): 36 s on 16 vCPUs (AMD EPYC).", "CCSD(T) in a triple-zeta basis, and MP2 in a quadruple-zeta one, in the DFT code (3 atoms): 55 s on 8 vCPUs (AMD EPYC).", "CCSD(T) in a triple-zeta basis, and MP2 in a quadruple-zeta one, in the DFT code (1 atoms): 5 s on 4 vCPUs (AMD EPYC).", "PBE0-D3(BJ) single points of the two unrelaxed fragments, in the DFT code (3 atoms): 12 s on 4 vCPUs (AMD EPYC)."]}